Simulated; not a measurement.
{"formula": "SrIrPdGe2", "space_group": "I-4m2", "property": "orbital make-up of the electronic states", "method": {"name": "r²SCAN, with Löwdin's projections of the states", "program": "our DFT code", "known_error": "In our tests on 61 crystals, our DFT code and VASP agreed within 0.05 eV on a centre and 1 point on a share nine times in ten, but another choice of orbitals often changes a share by 10 to 60% of itself, and typically moves a centre by 0.1 eV, or by 0.3 for an early metal's d and 0.7 for a metal's p."}, "notes": ["Our DFT code projects the states on free atoms' orbitals, made orthogonal by Löwdin's method, and our own script averages over energy, so counts and shares are approximate.", "A shell's centre is the mean energy of the middle 80% of its filled states, over all its element's atoms, and its marks are the means around their 10% and 90% points. Its count includes its share of the bonds, so a formally empty shell has one too.", "Energies are from the Fermi level, and states are counted down to −12 eV, or −17 for Ge 4s and Ge 4p. A shell may have gaps between its marks, so its centre is a mean and needn't be a level. Weight in a distant band can pull a mark far out, and the centre too.", "Densities of states are of both spins, and are converged to about 5%, except beside narrow peaks and in dips. Those at the Fermi level are averaged over about 0.1 eV, so beside a steep edge they take in its tail.", "The rest of the states lies in shells that aren't named, such as most elements' outer s, or in no orbital, as between the atoms. Most metals' empty p shells aren't projected on, so their neighbours' counts and shares take in part of that weight.", "The empty d shell of Sr is projected on for the shares, and not for the counts.", "The d shell of Sr is wide enough to take in part of the neighbours' states, so its weight at the Fermi level can be too high.", "These states are calculated without spin–orbit coupling, which would split Ir 5d."], "structure": {"cell": {"a": 4.268, "c": 10.691}, "sites": [["Sr", "2a", 0, 0, 0], ["Ir", "2c", 0, 0.5, 0.25], ["Pd", "2d", 0, 0.5, 0.75], ["Ge", "4e", 0, 0, 0.3699]], "relaxed_in": "r²SCAN", "starting_structure": "a calculated one from the Open Quantum Materials Database"}, "values": {"filled_shells": {"Ir 5d": {"electrons_per_atom": 8.2, "centre_eV": -3.06, "lower_mark_eV": -5.3, "upper_mark_eV": -1.2}, "Pd 4d": {"electrons_per_atom": 9.3, "centre_eV": -3.93, "lower_mark_eV": -5.6, "upper_mark_eV": -2.3}, "Ge 4s": {"electrons_per_atom": 1.5, "centre_eV": -9.22, "lower_mark_eV": -10.7, "upper_mark_eV": -2.9}, "Ge 4p": {"electrons_per_atom": 3.0, "centre_eV": -3.69, "lower_mark_eV": -6.1, "upper_mark_eV": -0.8}}, "states_at_the_fermi_level_per_eV_per_atom": 0.58, "mean_states_per_eV_per_atom_in_ranges_from_the_fermi_level": {"−1.5 to 0 eV": 0.42, "−0.3 to 0 eV": 0.51, "0 to 0.3 eV": 0.56, "0 to 1.5 eV": 0.48}, "shares_at_the_fermi_level_percent": {"Ir 5d": 31, "Ge 4p": 28, "Pd 4d": 16, "Sr 4d": 13, "Ge 4s": 3, "the rest": 9}, "states_at_the_fermi_level_per_eV_per_atom_of_its_element": {"Sr 4d": 0.38, "Ir 5d": 0.91, "Pd 4d": 0.47, "Ge 4s": 0.037, "Ge 4p": 0.41}}, "ground_state": {"method": "r²SCAN", "program": "our DFT code", "energy_above_hull_meV_per_atom": 46, "magnetic_order": "none"}, "notes_on_the_results": {"notes": ["Within 1.5 eV of the Fermi level the density of states, per eV and atom and averaged over about 0.1 eV, is highest (0.62) at +0.55 eV. It stays above half of that from −0.58 to +1.23 eV. Within 1.5 eV of the Fermi level it is lowest (0.26) at the lower end of that range."]}, "run_times": {"this_property": ["Our DFT code, r²SCAN single point with density of states, 2 runs (5 atoms, 9×9×9 k-mesh, 17×17×17 k-mesh for the density of states): 1.9 to 2.5 min each on 4 vCPUs (Intel Xeon).", "Of these, the runs added for the analysis of the shells (methods run: r²SCAN) used 9.8 vCPU-minutes.", "Of these, the runs added for the analysis of the Fermi level (methods run: r²SCAN) used 7.7 vCPU-minutes.", "A calculation may also rest on runs that weren't added for it."]}}